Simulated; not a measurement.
{"formula": "ScCu2", "space_group": "I4/mmm", "property": "surface energy and work function", "of": {"face": "(1 1 0)", "termination": "ScCu2, with ScCu2 at 2.31 Å beneath it as cut"}, "method": {"name": "r²SCAN on a slab", "program": "dft", "known_error": "In our r²SCAN tests, work functions were 0.2 eV too low on average and up to 0.7 (37 faces of 16 crystals), and five elements' mean surface energies within 21% of measurement; compounds' are untested."}, "notes": ["The surface stress is rough: in our test on one face of a metal, it went from 0.8 to 1.9 N/m with the mesh and the thickness.", "The cut breaks 20.8 Sc–Cu (2.73 Å), 10.4 Cu–Cu (2.63 Å) and 10.4 Sc–Sc (3.27 Å) bonds per nm², for the two new faces together.", "The slab is bare and stoichiometric. A learned potential (PET-OMat) chose its cut and starting positions, from which r²SCAN relaxed it. A reconstruction may have been missed, and no other thickness was tried."], "caution": "The crystal's structure or ground state is in some doubt; see the notes after the results.", "values": {"surface_energy_J_per_m2": 1.41, "work_function_eV": 3.94, "tensile_surface_stress_averaged_over_directions_N_per_m": 2.0, "outer_atoms_move_out_from_slab_middle_A": {"Cu": -0.15, "Sc": 0.14}}, "structure": {"cell": {"a": 3.269, "c": 8.327}, "sites": [["Sc", "2a", 0, 0, 0], ["Cu", "4e", 0, 0, 0.3253]], "relaxed_in": "r²SCAN", "starting_structure": "a calculated one from the Materials Project", "slab": {"atoms": 21, "thickness_A": 16.2, "surface_cell": {"a": 4.62, "b": 4.76, "gamma": 119.0}}}, "ground_state": {"method": "r²SCAN", "program": "dft", "energy_above_hull_meV_per_atom": 0, "magnetic_order": "none"}, "notes_on_the_results": {"notes": ["The remaining notes are on the crystal's structure and ground state.", "Learned potentials relaxed some other structures of this formula and put them higher, and DFT didn't calculate them, so one may still be lower."]}, "run_times": {"this_property": ["The learned potential PET-OMat, first guess at the structure, which DFT may not use (3 atoms): 9 s on 4 vCPUs (AMD EPYC).", "The learned potential PET-OMat, screening and relaxations of candidate slabs, 3 runs (at most 112 atoms): from 20 s (1 face) to 1.9 min (12 faces) on 16 vCPUs, summing to 2.9 min.", "r²SCAN relaxation in a fixed cell (21 atoms, 64 k-points, cell with vacuum, 4 steps): 1.9 min on 4 vCPUs (Intel Xeon Platinum 8259CL).", "r²SCAN single point, 2 runs: 19 s (3 atoms, 4,176 k-points) and 94 s (21 atoms, 144 k-points, cell with vacuum) on 4 vCPUs.", "r²SCAN relaxation in a fixed cell (12 atoms, 144 k-points, cell with vacuum, 4 steps): 44 s on 4 vCPUs (Intel Xeon 6975P-C).", "r²SCAN relaxation in a fixed cell (15 atoms, 144 k-points, cell with vacuum, 5 steps): 5 s on one H100 GPU.", "r²SCAN relaxation in a fixed cell (30 atoms, 60 k-points, cell with vacuum, 4 steps): 76 s on 16 vCPUs (Intel Xeon).", "r²SCAN single point, 5 runs: from 34 s (3 atoms, 6,358 k-points) to 2.5 min (15 atoms, 289 k-points, cell with vacuum) on 4 vCPUs, summing to 5.5 min.", "r²SCAN single point (30 atoms, 119 k-points, cell with vacuum): 93 s on 16 vCPUs (Intel Xeon).", "Together these used 2.2 vCPU-hours and 5 s of an H100.", "These runs were for 4 cuts of its faces together."]}}